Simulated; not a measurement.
{"formula": "CoPa6Cl15", "space_group": "Im-3m", "property": "magnetic ground state among collinear orders", "method": {"name": "r²SCAN+U+rVV10 (U = 2.3 eV on Co)", "program": "dft", "known_error": "On oxides and halides with a U in our tests, it told rightly whether a magnet has a net moment or is an antiferromagnet in 158 of 184, missed measured ordered moments by 0.3 μB on average, and gave an order to 10 of 11 that really have none."}, "notes": ["The moments are spins alone, and a site's is that within a sphere whose radius is about 0.4 of its atom's shortest bond.", "The values with spin–orbit coupling rest on a further run, with no atom moved and the spins started along c. All the others leave it out.", "Few compounds of Pa have been made, so a missing competing phase is likelier than usual.", "A partly filled 5f shell has several states in r²SCAN, and a calculation can end in one that is up to 0.1 eV per atom above the lowest, with another gap and another ranking of the magnetic orders.", "The moments on protactinium are the spins alone, without the orbital moment, which opposes the spin and is usually as large or larger. The real moments on protactinium, and their order, may be quite different, or they may vanish.", "r²SCAN puts the filled 5f levels of protactinium too high and the empty ones too low, so the real gap may be much wider than r²SCAN's, as it was by 1.5 to 2 eV in our tests of three dioxides.", "The ground state's two gaps alone don't show whether spin–orbit coupling has inverted the bands.", "With spin–orbit coupling a gap in r²SCAN+U+rVV10 is usually too narrow, unless the bands are inverted, so it needn't be nearer the real one than the gap without."], "caution": "Some of these results are doubtful; see the notes after them.", "values": {"magnetic_order": "ferrimagnetic", "kind_of_order_is_decided_in_this_method": true, "net_moment_μB_per_formula_unit": 2.0, "magnetisation_T": 0.036, "site_moments_μB": {"Co": -0.19, "Pa": [0.95, -0.99]}, "with_spin_orbit": {"sizes_of_spin_moments_μB": {"Co": 0.15, "Pa": 0.88}, "net_spin_moment_μB_per_formula_unit": 1.86}, "without_it_on_the_same_k_points": {"sizes_of_spin_moments_μB": {"Co": 0.2, "Pa": 0.96}, "net_spin_moment_μB_per_formula_unit": 2.0}}, "structure": {"cell": {"a": 10.918}, "sites": [["Co", "2a", 0, 0, 0], ["Pa", "12e", 0.2455, 0, 0], ["Cl", "6b", 0, 0.5, 0.5], ["Cl", "24h", 0, 0.2514, 0.2514]], "relaxed_in": "r²SCAN+U+rVV10 (U = 2.3 eV on Co)", "starting_structure": "a calculated one from the Alexandria database"}, "ground_state": {"method": "r²SCAN+U+rVV10", "program": "dft", "energy_above_hull_meV_per_atom": 120}, "notes_on_the_results": {"notes": ["By their coarse meshes of k-points, the list's energies can be several meV off.", "The lowest calculated mixture of competing phases rests on the fitted energy of Co, with which that metal's compounds are usually off by 0.1 eV for each of its atoms, and seldom by over 0.3. Alloys and other metal-rich compounds of Co are left out in r²SCAN+U+rVV10, and one of them might lower the mixture.", "Spins are opposed in 2/3 of the Pa–Pa pairs at 3.79 Å and in none at 5.36 Å. The pairs that Cl bridges at over 140° are Pa–Cl–Pa at 5.56 Å (180°), all parallel.", "This is the lowest state found from 18 collinear starts. The list's distances and energies, per Pa, are from rougher runs with fewer k-points, on the structure relaxed from parallel spins. With the two compared states relaxed and with the full k-points, this state lies 84 meV per Pa below the state that parallel spins led to. Some spins of a parallel start turned over by themselves, so there is no relaxed parallel state to compare with. The list leaves out further states, from −66 up."]}}